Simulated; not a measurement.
{"formula": "TiFeNi2", "space_group": "P4/mmm", "property": "relaxed structure and formation energy", "method": {"name": "r²SCAN", "program": "dft", "known_error": "On magnetic metals in our tests, it missed measured formation enthalpies by 0.08 eV per atom and volumes by 2% on average. Its competing phases and elements may have used any of our builds. Put on one zero, their energies agreed within 0.13 meV per atom in nine of ten, but about one magnetic run in fifty ended in another state."}, "notes": ["A learned potential took the relaxation's first steps, and DFT finished it. No distortion of lower symmetry was looked for, except any that an order of spins or orbitals brings, so the crystal may be unstable against one.", "The hull is built from a list of measured and predicted phases of these elements, in the same method. Most of those were relaxed by a learned potential and then loosely by DFT, which in a few left the potential's cell as it was.", "In our tests the cohesive energies of 22 transition metals missed by 0.4 eV per atom on average, and a compound carries its elements' errors in proportion.", "The states at the Fermi level are averaged over about 0.1 eV.", "The formation energy is relative to ω-Ti (lower in r²SCAN than its usual form), ferromagnetic bcc Fe and ferromagnetic fcc Ni.", "Our list of phases has no other structure of this formula, so none was compared.", "r²SCAN puts the magnetic metals Cr, Fe and Co too low in energy beside many of their compounds, so one that has been made can seem unstable, most of all where that element is among its competing phases. In our tests, the formation energies of CoSb, Co₂P, Zr₂Co, HfCo₂, FeGe, FeSi and Cr₃Si lay about 0.1 to 0.2 eV per atom above measured ones, but those of Pt's alloys with Cr or Fe (CrPt₃, FePt, FePt₃ and Fe₃Pt) lay about as far below.", "r²SCAN can give a metal moments that are too large, or that the real one lacks, and can choose the wrong order."], "values": {"formation_energy_eV_per_atom": -0.297, "energy_above_hull_meV_per_atom": 68, "cohesive_energy_eV_per_atom": 4.96, "band_gap_eV": 0.0, "states_at_fermi_level_per_eV_per_atom": 0.39, "unenhanced_sommerfeld_coefficient_mJ_per_K2_per_mol_of_atoms": 0.91, "density_g_per_cm3": 7.8, "volume_Å3_per_atom": 11.76, "magnetic_order": "ferrimagnetic", "kind_of_order_is_decided_in_this_method": true, "net_moment_μB_per_formula_unit": 1.86, "dimensions_of_bonding": 3, "is_polar": false, "nearest_neighbours_Å": {"Ni–Ni": 2.54, "Ti–Fe": 2.54}, "neighbours": {"Ti": "4 Fe at 2.54 Å and 8 Ni at 2.56 Å [cuboctahedron]", "Fe": "4 Ti at 2.54 Å and 8 Ni at 2.56 Å [cuboctahedron]", "Ni": "4 Ni at 2.54 Å, 4 Ti at 2.56 Å and 4 Fe at 2.56 Å [cuboctahedron]"}, "shortest_distances_of_other_pairs_Å": {"Ti–Ti": 3.59, "Fe–Fe": 3.59}, "lowest_mixture_of_other_formulas": [{"formula": "TiNi3", "space_group": "P6_3/mmc", "share_of_atoms": 0.66, "formation_energy_eV_per_atom": -0.465, "structure_is_from": "the Materials Project"}, {"formula": "TiFe2", "space_group": "Fd-3m", "share_of_atoms": 0.255, "formation_energy_eV_per_atom": -0.218, "structure_is_by_analogy": true}, {"formula": "Fe15Ni", "space_group": "Pm-3m", "share_of_atoms": 0.085, "formation_energy_eV_per_atom": -0.029, "structure_is_by_analogy": true}], "energy_above_that_mixture_meV_per_atom": 68}, "structure": {"cell": {"a": 3.587, "c": 3.657}, "sites": [["Ti", "1a", 0, 0, 0], ["Fe", "1c", 0.5, 0.5, 0], ["Ni", "2e", 0, 0.5, 0.5]], "relaxed_in": "r²SCAN", "before_relaxation": {"source": "a calculated one from the Alexandria database", "space_group": "P4/mmm", "cell": {"a": 3.591, "c": 3.695}, "sites": [["Ti", "1a", 0, 0, 0], ["Fe", "1c", 0.5, 0.5, 0], ["Ni", "2e", 0, 0.5, 0.5]]}}, "notes_on_the_results": {"notes": ["The TiFe₂ in the mixture lies 7 meV per atom below a measured form, which is in space group P6_3/mmc (COD 1539904)."]}, "run_times": {"relaxation_and_ground_state": ["The learned potential PET-OMat, first guess at the structure, which DFT may not use (4 atoms): 7 s on 4 vCPUs (AMD EPYC).", "r²SCAN single point, 4 runs (4 atoms, spin-polarised): from 9 s (200 k-points) to 21 s (600 k-points, light settings) on 4 vCPUs (Intel Xeon), summing to 64 s.", "r²SCAN relaxation (4 atoms, 768 k-points, spin-polarised, 5 steps): 17 s on 4 vCPUs (Intel Xeon).", "r²SCAN relaxation, 4 runs (spin-polarised): from 8 s (8 atoms, 384 k-points, 5 steps) to 17 s (8 atoms, 968 k-points, 4 steps) on 16 vCPUs (AMD EPYC), summing to 53 s.", "r²SCAN single point, 15 runs: from 5 s (4 atoms, 640 k-points, light settings) to 68 s (16 atoms, 196 k-points, spin-polarised, light settings) on 4 vCPUs (Intel Xeon), summing to 4.5 min.", "r²SCAN single point with band energies (4 atoms, 4,394 k-points, bands at 382 k-points, spin-polarised): 12 s on 16 vCPUs (AMD EPYC).", "Together these used 41 vCPU-minutes."]}}